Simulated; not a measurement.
{"material": "amorphous C₇₈H₁₄Si₈ at 2.128 g/cm³", "family": "covalent amorphous films", "design": {"base": "C", "second": "H", "second_percent": 14, "third": "Si", "third_percent": 8, "fourth": null, "fourth_percent": 0, "packing": 72}, "nominal_atomic_percent": {"C": 78.0, "H": 14.0, "Si": 8.0}, "method": "One cell of this glass, which learned potentials quenched from the melt and DFT then relaxed. One cell's values scatter about the glass's. Springs hindered gas molecules from forming while it was hot, and where there is Si they also hinder any O from bonding to C or H. The density is an input. So fast a quench leaves far more dangling bonds than a real film has, and the composition may really crystallise or unmix. VASP then calculated the cells in r²SCAN+rVV10 at one k-point, without spin. A cell counts as relaxed if no force is over 0.15 eV/Å. A learned potential proposes how the ions follow a strain or a field, and directions in which it slides are pinned. That can leave one cell's modulus a fifth too high. The moduli are Voigt's averages, an upper bound. Neighbours are counted within 0.4 Å of the sum of their covalent radii but not across four-membered rings, and their means are over the atoms other than hydrogen. The mean bond length averages each kind of bond's median, and leaves out bonds to hydrogen. The formation energy is from the elements' crystals and molecules, whose runs had their own cutoff and k-meshes, with no correction. The electrons' responses are plain r²SCAN's. The spectrum is of independent electrons on a finer mesh, with the empty bands raised by HSE06's shift. The index is at 633 nm, from ε∞ in a finite field, with that spectrum's dispersion. A defect's absorption can pull a cell's index below √ε∞.", "check_against_measurements": {"summary": "Against measurements on deposited films, at their measured densities, this method's mean error, and its root-mean-square error in a change, were: Young's modulus 15% high and 31% (9 cases, and 4 with no value); index 31% high and 76% (10 cases, and 7 with no value); dielectric constant κ 4% low and 23% (13 cases, and 1 with no value). Over amorphous materials of all sorts, they were 1% high and 2% for 50 bond lengths, and 1% high and 13% for 53 coordination numbers. The index did no better than predicting no change. No formation energy or thermal conductivity was compared.", "properties": {"Young's modulus": {"bar": "missed, with an error in a change of 31%, against a bar of 22% and 143% for predicting no change", "least_change_taken_as_resolved": "37%"}, "dielectric constant κ": {"bar": "missed, with an error in a change of 23%, against a bar of 15% and 40% for predicting no change", "least_change_taken_as_resolved": "27%"}, "mean bond length": {"bar": "missed, with an error in a change of 2.7% among films, against a bar of 2% and 22% for predicting no change", "least_change_taken_as_resolved": "4%"}, "mean coordination number": {"bar": "missed, with an error in a change of 13% (15% among films), against a bar of 10% and 69% for predicting no change", "least_change_taken_as_resolved": "17%"}}, "failed": {"refractive index": "an error in a change of 76%, against a bar of 3.5% and 18% for predicting no change"}}, "atoms_in_the_cell": {"C": 88, "H": 16, "Si": 9}, "density_g_per_cm3": 2.128, "youngs_modulus_gpa": 195.748, "mean_coordination": 3.175, "mean_bond_length_angstrom": 1.54, "formation_energy_ev_per_atom": 0.424, "pressure_gpa": -1.299, "bulk_modulus_gpa": 131.718, "shear_modulus_gpa": 78.154, "hse06_gap_between_levels_at_gamma_ev": 0.283, "failures": ["It gave no response to a field. Its gap in r²SCAN is under 0.25 eV, which is too narrow for a finite field."], "structure_from_the_learned_potential": {"cubic_cell_side_angstrom": 10.114, "positions_angstrom": {"C": [[0.797, 7.2, 3.25], [7.143, 6.634, 0.254], [4.392, 7.816, 8.942], [9.898, 4.599, 1.744], [1.258, 6.268, 5.946], [4.526, 6.185, 1.222], [6.956, 5.783, 5.514], [0.939, 3.766, 2.0], [4.021, 0.215, 6.458], [2.702, 10.037, 1.147], [3.034, 7.614, 9.276], [8.413, 1.105, 6.509], [1.5, 5.539, 7.25], [0.663, 0.402, 6.061], [7.4, 2.98, 1.519], [8.592, 0.301, 7.771], [8.651, 6.102, 3.374], [1.581, 3.329, 3.263], [9.802, 9.923, 8.193], [7.833, 2.468, 6.997], [8.782, 9.642, 2.953], [3.358, 2.658, 8.643], [0.543, 5.697, 8.284], [5.138, 1.017, 6.206], [8.163, 2.725, 0.267], [6.457, 9.188, 8.081], [7.475, 8.819, 5.787], [0.723, 5.12, 9.574], [8.646, 4.813, 2.626], [4.687, 9.222, 2.144], [7.826, 7.986, 4.665], [9.308, 6.315, 8.092], [3.467, 9.305, 5.695], [6.499, 3.033, 6.637], [10.046, 6.336, 3.91], [7.482, 0.244, 5.715], [1.642, 3.352, 0.802], [7.251, 7.202, 1.493], [1.864, 7.726, 4.008], [9.942, 9.407, 9.519], [2.793, 8.614, 3.427], [5.419, 2.904, 2.716], [1.76, 8.808, 7.517], [6.199, 0.604, 5.273], [3.08, 3.541, 3.371], [1.942, 7.435, 5.446], [9.885, 2.257, 4.752], [7.356, 0.045, 8.507], [0.739, 9.745, 7.23], [9.857, 5.285, 0.503], [6.18, 0.966, 1.068], [4.712, 9.8, 9.829], [7.51, 4.045, 2.461], [3.548, 4.778, 4.137], [0.781, 8.45, 9.816], [4.032, 2.685, 2.851], [0.271, 5.755, 5.142], [8.465, 7.305, 2.363], [5.302, 9.998, 1.044], [4.177, 2.886, 7.487], [9.114, 9.98, 0.465], [9.742, 1.286, 5.766], [5.299, 2.196, 6.889], [7.687, 6.55, 4.609], [1.843, 8.237, 8.824], [1.05, 2.692, 4.375], [5.173, 9.033, 8.72], [6.177, 4.069, 3.237], [5.913, 0.182, 3.988], [6.258, 2.191, 1.798], [3.458, 0.328, 10.061], [9.426, 9.508, 1.693], [8.489, 3.036, 8.034], [2.16, 2.064, 0.64], [3.17, 8.84, 1.946], [3.077, 1.69, 9.697], [7.855, 3.752, 9.197], [8.351, 8.436, 3.402], [4.769, 9.749, 3.526], [2.473, 3.796, 8.65], [2.529, 8.42, 6.279], [6.811, 8.31, 6.937], [3.686, 9.25, 4.273], [1.909, 0.966, 1.517], [4.251, 4.348, 5.436], [2.503, 4.552, 7.448], [1.68, 4.126, 9.736], [3.66, 4.017, 6.684]], "H": [[3.682, 1.794, 2.363], [1.822, 2.404, 5.083], [1.258, 1.002, 2.37], [9.297, 7.405, 8.113], [6.77, 3.753, 9.071], [9.494, 2.676, 8.239], [1.481, 0.366, 5.36], [2.703, 5.438, 4.29], [8.904, 6.028, 7.123], [3.499, 0.431, 7.38], [8.996, 2.685, 4.302], [6.744, 0.146, 3.312], [9.243, 2.742, 0.422], [8.706, 0.459, 3.491], [6.4, 3.9, 7.305], [9.793, 4.917, 5.49]], "Si": [[2.976, 7.136, 0.95], [6.106, 4.189, 5.158], [7.643, 0.921, 10.085], [5.58, 7.497, 2.272], [5.444, 6.403, 9.651], [4.875, 5.482, 2.946], [0.143, 7.828, 1.547], [8.404, 5.592, 9.566], [6.291, 6.563, 7.053]]}}, "structure_relaxed_by_dft": {"cubic_cell_side_angstrom": 10.114, "positions_angstrom": {"C": [[0.774, 7.195, 3.255], [7.144, 6.654, 0.234], [4.379, 7.884, 8.925], [9.874, 4.597, 1.722], [1.257, 6.259, 5.934], [4.497, 6.144, 1.161], [6.935, 5.781, 5.504], [0.944, 3.769, 1.992], [4.053, 0.19, 6.522], [2.696, 10.038, 1.17], [3.019, 7.705, 9.337], [8.448, 1.123, 6.504], [1.515, 5.542, 7.236], [0.707, 0.483, 6.072], [7.403, 2.944, 1.55], [8.616, 0.331, 7.754], [8.624, 6.095, 3.352], [1.569, 3.383, 3.228], [9.803, 9.925, 8.19], [7.857, 2.483, 7.001], [8.8, 9.636, 2.944], [3.339, 2.631, 8.615], [0.571, 5.722, 8.288], [5.158, 1.006, 6.259], [8.153, 2.721, 0.268], [6.477, 9.209, 8.057], [7.52, 8.814, 5.77], [0.766, 5.154, 9.574], [8.618, 4.816, 2.595], [4.654, 9.2, 2.152], [7.86, 7.973, 4.669], [9.331, 6.331, 8.075], [3.481, 9.276, 5.732], [6.516, 3.032, 6.628], [10.028, 6.302, 3.905], [7.502, 0.252, 5.715], [1.645, 3.342, 0.776], [7.261, 7.218, 1.473], [1.822, 7.737, 4.025], [9.911, 9.382, 9.51], [2.745, 8.641, 3.454], [5.435, 2.85, 2.754], [1.74, 8.814, 7.514], [6.197, 0.567, 5.32], [3.086, 3.508, 3.359], [1.918, 7.43, 5.45], [9.901, 2.277, 4.695], [7.348, 0.095, 8.458], [0.761, 9.761, 7.242], [9.876, 5.308, 0.504], [6.206, 0.905, 1.126], [4.705, 9.803, 9.825], [7.49, 4.035, 2.458], [3.541, 4.762, 4.126], [0.738, 8.416, 9.814], [4.039, 2.633, 2.866], [0.246, 5.74, 5.139], [8.466, 7.312, 2.361], [5.294, 9.983, 1.062], [4.221, 2.892, 7.516], [9.079, 9.959, 0.441], [9.772, 1.306, 5.761], [5.333, 2.191, 6.957], [7.678, 6.545, 4.592], [1.828, 8.238, 8.854], [1.008, 2.868, 4.436], [5.176, 9.073, 8.682], [6.169, 4.066, 3.22], [5.909, 0.077, 4.037], [6.305, 2.111, 1.878], [3.438, 0.317, 10.061], [9.411, 9.507, 1.669], [8.498, 3.055, 8.048], [2.12, 2.044, 0.621], [3.132, 8.824, 1.976], [3.032, 1.643, 9.656], [7.85, 3.761, 9.219], [8.384, 8.425, 3.401], [4.76, 9.689, 3.555], [2.479, 3.786, 8.629], [2.536, 8.412, 6.299], [6.84, 8.319, 6.93], [3.664, 9.235, 4.305], [1.888, 0.959, 1.529], [4.252, 4.334, 5.424], [2.52, 4.559, 7.429], [1.704, 4.138, 9.723], [3.694, 4.047, 6.675]], "H": [[3.687, 1.716, 2.42], [1.748, 2.728, 5.225], [1.246, 1.0, 2.395], [9.3, 7.423, 8.073], [6.759, 3.77, 9.085], [9.51, 2.703, 8.263], [1.573, 0.51, 5.423], [2.699, 5.435, 4.261], [8.931, 6.019, 7.109], [3.486, 0.44, 7.414], [9.04, 2.474, 4.054], [6.738, 0.091, 3.353], [9.235, 2.7, 0.42], [8.759, 0.44, 3.518], [6.422, 3.924, 7.273], [9.755, 4.924, 5.524]], "Si": [[2.856, 7.111, 0.976], [6.122, 4.157, 5.138], [7.619, 0.919, 10.066], [5.546, 7.473, 2.176], [5.418, 6.442, 9.611], [4.856, 5.469, 2.882], [0.169, 7.796, 1.541], [8.412, 5.612, 9.547], [6.303, 6.584, 7.035]]}}, "run_times": ["melt and quenches on learned NEPs in LAMMPS, and an anneal on PET-MAD-S 1.6, 6 runs (113 to 114 atoms): 3,623 to 3,781 s each on 4 vCPUs (Intel Xeon).", "r²SCAN+rVV10 relaxation in VASP, 4 runs (113 to 114 atoms): 300 to 638 s each on 16 vCPUs (AMD EPYC, Intel Xeon).", "a step, with no result, 3 runs: 35 to 5,634 s each on 16 vCPUs (AMD EPYC, Intel Xeon).", "r²SCAN+rVV10 elastic constants in VASP, 4 runs (113 to 114 atoms): 606 to 1,197 s each on 16 vCPUs (AMD EPYC, Intel Xeon).", "HSE06 levels in VASP, 3 runs (113 atoms): 100 to 206 s each on 16 vCPUs (AMD EPYC).", "r²SCAN optical spectrum in VASP, 3 runs (113 atoms): 479 to 588 s each on 16 vCPUs (AMD EPYC)."]}